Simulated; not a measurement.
{"formula": "KAm(NH2)4", "space_group": "C2/c", "property": "band gap", "method": {"name": "HSE06, without phonons or spin–orbit coupling", "program": "our DFT code", "known_error": "We have no test on such magnets, and in our tests on four magnetic dioxides of actinides HSE06 missed the measured gap by 0.3 eV on average."}, "notes": ["The least direct gap is taken within one spin.", "With americium this gap may depend on the code: in our one test, of its diiodide, VASP's was 0.4 eV narrower than our DFT code's.", "Spin–orbit coupling, which is left out, splits the 5f bands of americium, and may change this gap markedly.", "HSE06 with spin–orbit coupling isn't set up here for magnets.", "Coordinates of k are in the reciprocal axes of the conventional cell.", "The remaining notes are on the crystal's structure and ground state.", "Nearly all the compounds of Am from which the hull is built are copies of like elements' compounds, so a missing competing phase is likelier than usual.", "A partly filled 5f shell has several states in r²SCAN, and a calculation can end in one that is up to 0.1 eV per atom above the lowest, with another gap and another ranking of the magnetic orders. In our tests against measurement, r²SCAN bound trivalent americium too weakly, by about 0.8 eV for each Am atom, and tetravalent by 0.4. So it can make americium divalent where it really isn't.", "The ground state's moments on americium are the spins alone, without the orbital moments that spin–orbit coupling brings. In trivalent americium, the usual kind, the orbital moment cancels the spin, so americium may really have no moment.", "r²SCAN puts the filled 5f levels of americium too high and the empty ones too low, so the real gap may be much wider than r²SCAN's.", "The ground state's two gaps alone don't show whether spin–orbit coupling has inverted the bands.", "r²SCAN can choose the wrong magnetic order, or give one to a crystal that really has none."], "caution": "The crystal's structure or ground state is in some doubt; see the notes after the results.", "structure": {"cell": {"a": 7.447, "b": 16.498, "c": 6.222, "beta": 121.92}, "sites": [["K", "4e", 0, 0.1922, 0.25], ["Am", "4e", 0, 0.433, 0.25], ["N", "8f", 0.2267, 0.4568, 0.7182], ["N", "8f", 0.2185, 0.3317, 0.2157], ["H", "8f", 0.1253, 0.0191, 0.1997], ["H", "8f", 0.1348, 0.1532, 0.7466], ["H", "8f", 0.1491, 0.3066, 0.039], ["H", "8f", 0.2321, 0.4203, 0.8545]], "relaxed_in": "r²SCAN", "starting_structure": "a guess, made by putting other elements into another crystal's structure, with its cell estimated from like compounds, by learned potentials and a fit to DFT's volumes"}, "values": {"band_gap_eV": 2.74, "gap_type": "indirect", "valence_top_at": "Γ", "conduction_bottom_at": "zone-boundary point k = (0, 1, 0)", "least_direct_gap_eV": 2.78, "least_direct_gap_at": "zone-boundary point k = (0, 1, 0)", "band_gap_with_spin_orbit_eV": null}, "ground_state": {"method": "r²SCAN", "program": "our DFT code", "energy_above_hull_meV_per_atom": 8, "band_gap_eV": 0.4, "band_gap_with_spin_orbit_eV": 0.24, "magnetic_order": "ferromagnetic", "kind_of_order_is_decided_in_this_method": false}, "notes_on_the_results": {"notes": ["Both edges belong to the majority spin.", "The remaining notes are on the crystal's structure and ground state.", "The magnetic order is undecided, since the lowest states are too close to rank with confidence.", "The gap depends on the order: in r²SCAN and on the same k-points, another state, with opposed spins and no net moment, has a gap that is 0.06 eV wider."]}, "run_times": {"this_property": ["Our DFT code, HSE06 single point with band energies, 2 runs (28 atoms, 24 k-points, bands at 3 k-points, spin-polarised): 4.9 to 7.2 min each on 16 vCPUs (Intel Xeon).", "Our DFT code, PBEsol+U single point, 2 runs (28 atoms, 12 k-points, spin-polarised): 11 to 37 s each on 4 vCPUs.", "Our DFT code, PBEsol+U search for the lowest filling of the orbitals (28 atoms, 12 k-points, spin-polarised, light settings): 50 s on 4 vCPUs (AMD EPYC).", "Together these used 3.3 vCPU-hours."]}}